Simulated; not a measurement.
{"formula": "Sb6O5F8", "space_group": "P1", "property": "electric field gradients and quadrupole couplings", "method": {"name": "r²SCAN+rVV10", "program": "dft", "known_error": "In our tests on 74 crystals, 83 quadrupole couplings of various elements lay typically 10% from the measured ones, and within 25% four times in five, though small ones can be far off."}, "notes": ["The gradients are for atoms at rest. Vzz is the tensor's principal value of largest size. A coupling is the size of eQVzz/h, for the isotope's tabulated quadrupole moment Q (Stone, IAEA, INDC(NDS)-0833, 2021). A site's number counts its element's sites in the structure's order.", "Spin–orbit coupling is left out, which can move the gradients at and beside Sb. In our tests it moved some heavy elements' by next to nothing, and Bi's in Bi₂Se₃ by over half.", "The remaining notes are on the crystal's structure and ground state.", "The gap in r²SCAN+rVV10 is typically 20 to 30% too narrow, by our tests."], "caution": "The crystal's structure or ground state is in some doubt; see the notes after the results.", "values": {"sites": {"Sb1": {"Vzz_1e21_V_per_m2": -32.9, "asymmetry": 0.14, "Vzz_axis": "at 50° to its shortest bond (to F)", "isotope": "121Sb", "quadrupole_coupling_size_MHz": 432, "highest_NQR_line_MHz": 129}, "Sb2": {"Vzz_1e21_V_per_m2": -41.2, "asymmetry": 0.48, "Vzz_axis": "at 41° to its shortest bond (to O)", "isotope": "121Sb", "quadrupole_coupling_size_MHz": 542, "highest_NQR_line_MHz": 156}, "Sb3": {"Vzz_1e21_V_per_m2": -41.5, "asymmetry": 0.49, "Vzz_axis": "at 45° to its shortest bond (to O)", "isotope": "121Sb", "quadrupole_coupling_size_MHz": 545, "highest_NQR_line_MHz": 157}, "Sb4": {"Vzz_1e21_V_per_m2": -38.6, "asymmetry": 0.31, "Vzz_axis": "at 40° to its shortest bond (to F)", "isotope": "121Sb", "quadrupole_coupling_size_MHz": 507, "highest_NQR_line_MHz": 149}, "Sb5": {"Vzz_1e21_V_per_m2": -42.6, "asymmetry": 0.17, "Vzz_axis": "at 32° to its shortest bond (to O)", "isotope": "121Sb", "quadrupole_coupling_size_MHz": 559, "highest_NQR_line_MHz": 167}, "Sb6": {"Vzz_1e21_V_per_m2": -38.7, "asymmetry": 0.31, "Vzz_axis": "at 36° to its shortest bond (to O)", "isotope": "121Sb", "quadrupole_coupling_size_MHz": 508, "highest_NQR_line_MHz": 150}, "O1": {"Vzz_1e21_V_per_m2": -5.15, "asymmetry": 0.34, "isotope": "17O", "quadrupole_coupling_size_MHz": 3.19, "highest_NQR_line_MHz": 0.936}, "O2": {"Vzz_1e21_V_per_m2": 9.02, "asymmetry": 0.41, "isotope": "17O", "quadrupole_coupling_size_MHz": 5.58, "highest_NQR_line_MHz": 1.62}, "O3": {"Vzz_1e21_V_per_m2": -8.26, "asymmetry": 0.42, "isotope": "17O", "quadrupole_coupling_size_MHz": 5.11, "highest_NQR_line_MHz": 1.48}, "O4": {"Vzz_1e21_V_per_m2": 8.04, "asymmetry": 0.77, "isotope": "17O", "quadrupole_coupling_size_MHz": 4.98, "highest_NQR_line_MHz": 1.37}, "O5": {"Vzz_1e21_V_per_m2": 9.41, "asymmetry": 0.47, "isotope": "17O", "quadrupole_coupling_size_MHz": 5.82, "highest_NQR_line_MHz": 1.68}, "F1": {"Vzz_1e21_V_per_m2": 12.8, "asymmetry": 0.1}, "F2": {"Vzz_1e21_V_per_m2": 10.0, "asymmetry": 0.07}, "F3": {"Vzz_1e21_V_per_m2": 12.6, "asymmetry": 0.06}, "F4": {"Vzz_1e21_V_per_m2": 12.2, "asymmetry": 0.08}, "F5": {"Vzz_1e21_V_per_m2": 9.25, "asymmetry": 0.23}, "F6": {"Vzz_1e21_V_per_m2": 12.1, "asymmetry": 0.08}, "F7": {"Vzz_1e21_V_per_m2": 11.3, "asymmetry": 0.04}, "F8": {"Vzz_1e21_V_per_m2": 11.1, "asymmetry": 0.21}}}, "structure": {"cell": {"a": 4.159, "b": 5.947, "c": 13.474, "alpha": 95.64, "beta": 103.94, "gamma": 92.73}, "sites": [["Sb", "1a", 0, 0, 0], ["Sb", "1a", 0.0577, 0.3535, 0.4763], ["Sb", "1a", 0.3362, 0.9469, 0.2966], ["Sb", "1a", 0.279, 0.4853, 0.7994], ["Sb", "1a", 0.6414, 0.3181, 0.1546], ["Sb", "1a", 0.6742, -0.0583, 0.6009], ["O", "1a", 0.1163, 0.2091, 0.1385], ["O", "1a", 0.3566, 0.1611, 0.4184], ["O", "1a", 0.5383, 0.0446, 0.0533], ["O", "1a", 0.7124, 0.1352, 0.2745], ["O", "1a", 1.022, 0.142, 0.5746], ["F", "1a", 0.0349, 0.7244, 0.0662], ["F", "1a", 0.4813, 0.4665, 0.5776], ["F", "1a", 0.3682, 0.7958, 0.8611], ["F", "1a", 0.3876, 0.3891, 0.9359], ["F", "1a", 0.6846, 0.7888, 0.39], ["F", "1a", 0.827, 0.5439, 0.8321], ["F", "1a", 0.7499, 0.0992, 0.7391], ["F", "1a", 1.0387, 0.747, 0.6538]], "relaxed_in": "r²SCAN+rVV10", "starting_structure": "a calculated one from the Materials Project"}, "ground_state": {"method": "r²SCAN+rVV10", "program": "dft", "energy_above_hull_meV_per_atom": 56, "magnetic_order": "none"}, "notes_on_the_results": {"notes": ["By Löwdin's projections, Sb2's p orbital along the axis of Vzz holds 0.81 electrons, and the two across it 0.48 each on average; Sb3's p orbital along the axis of Vzz holds 0.81 electrons, and the two across it 0.48 each on average; Sb5's p orbital along the axis of Vzz holds 0.88 electrons, and the two across it 0.50 each on average. These counts move charge from anions to cations, so they compare only between sites with like neighbours, and to about 0.03 electron. In our tests such counts followed large changes of a gradient, but not always those of about 10%.", "The remaining notes are on the crystal's structure and ground state.", "The crystal's relaxation moved far from the starting structure.", "Started from a learned potential's guess instead, DFT relaxes the crystal into another form, with space group P1 and 17.78 Å³ per atom, which is 6 meV per atom lower.", "Another structure of this formula, one from the Materials Project in space group P2_1/c, lies 21 meV per atom below the crystal."]}, "run_times": {"this_property": ["r²SCAN+rVV10 single point with electric field gradients (19 atoms, 140 k-points): 26 s on 16 vCPUs (AMD EPYC).", "r²SCAN+rVV10 single point (19 atoms, 140 k-points): 30 s on 16 vCPUs (AMD EPYC).", "Together these used 15 vCPU-minutes."]}}